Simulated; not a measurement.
{"molecule": "NbO2F", "what": "The cross section and rate for the ionisation of fluorodioxoniobium by electrons, with its polarisability, in the gas", "formula": "FNbO2", "about": "Each species is calculated as one molecule in vacuum, in its lowest form found. Molecules are chosen to fill series, and some have never been made.", "series": ["The ions of MO2F, in the gas", "The ions of NbO2X, in the gas", "The ions of NbOₙF, in the gas"], "method": {"structure": "The lowest form found of the neutral, a singlet, from starts that the learned potential OrbMol-v2 proposed. It was relaxed in ωB97X-D3(BJ), in PySCF.", "cross_section": "The binary-encounter-Bethe (BEB) model of Kim and Rudd (Phys. Rev. A 50, 3954), a formula with no fitted constant, on the binding and kinetic energies of Hartree–Fock orbitals from PySCF 2.15.1. Those are in def2-TZVP. The level with the largest share (100%) of the orbital that ωB97X-D3(BJ)'s ion lacks is moved to ωB97M-V's vertical ionisation energy, as is any that lies above that, and the others keep Hartree–Fock's energies, which are often too deep. The rates depend strongly on those levels, so they're rougher than the peak. It's the total over all the ions that a collision gives, but leaves out excitation followed by autoionisation. Orbitals of like energies are listed together. Atoms beyond Ne have that basis uncontracted, and SBKJC core potentials, after Huo and Kim (Chem. Phys. Lett. 319, 576). Ionisation from those cores is left out.", "on_G₀W₀'s_levels": "The same sum, on ωB97X-D3(BJ)'s orbitals in that basis, with their binding energies from PySCF's G₀W₀ (density-fitted, by analytic continuation), and with no level moved. Each estimates a band of the photoelectron spectrum, without spin–orbit coupling, though beyond about 20 eV a real band often breaks up into satellites. Levels that DFT puts deeper than 40 eV only keep DFT's energies, and are marked so. A level's make-up is Löwdin's, in the free atoms' orbitals.", "dipole_and_polarisability": "ωB97M-V without its VV10 term, in PySCF, with all electrons in x2c-TZVPPall and diffuse functions. The polarisability is the electronic part alone, from the dipole in small static fields."}, "checks_against_measurements": ["On 1 measured peak cross section of a transition metal's compound, BEB on Hartree–Fock's levels is off by 0.30 Å² (2.0%), but that is too few to judge. BEB on G₀W₀'s levels is off by 9.7%.", "The rates, and the cross sections away from the peak, aren't checked.", "On 23 measured first photoelectron bands of transition metals' compounds (mostly closed shells), G₀W₀ is off by a mean of 0.25 eV (2.6%) and at most 0.7 eV, which passes the limit of 5% that was set beforehand. Their deeper levels aren't checked.", "On 16 measured polarisabilities (of hydrides, halides, three metallocenes and OsO4), ωB97M-V is off by a mean of 0.31 Å³ (3.6%), which passes the limit of 6% that was set beforehand, as do its trends. It had no case like this one, so this counts as unchecked."], "doubts": ["Some of these results are doubtful; see the notes after them."], "vertical_ionisation_energy_eV": {"ωB97M-V": 11.15, "PBE0-D3(BJ)": 10.97, "r²SCAN-D4": 10.85, "B2GP-PLYP-D3(BJ)": 11.49, "CCSD(T)": 11.2}, "Hartree–Fock_orbitals_[binding_eV,kinetic_eV,electrons]": [[12.7, 62.8, 2, "moved to the ionisation energy"], [13.4, 55.0, 2], [13.5, 64.8, 2], [14.3, 54.4, 2], [15.1, 64.3, 2], [15.7, 56.0, 2], [17.7, 77.0, 4], [18.4, 79.2, 2], [32.9, 82.0, 4], [41.7, 104.6, 2], [49.6, 46.8, 4], [50.3, 45.0, 2], [78.6, 30.8, 2], [559.7, 794.6, 4], [715.1, 1013.4, 2]], "BEB_cross_section_Å²": {"12 eV": 0.0554, "15 eV": 0.427, "20 eV": 1.77, "30 eV": 4.05, "50 eV": 6.26, "70 eV": 7.15, "100 eV": 7.47, "200 eV": 6.61, "500 eV": 4.23, "1000 eV": 2.66}, "its_peak": {"eV": 101, "Å²": 7.47}, "BEB_rate_coefficient_for_Maxwellian_electrons_m³_per_s": {"kT = 2 eV": {"value": 6.5e-17, "with_the_methods'_highest_and_lowest_ionisation_energies": [5.9e-17, 7.3e-17]}, "kT = 3 eV": {"value": 7.3e-16, "with_the_methods'_highest_and_lowest_ionisation_energies": [6.9e-16, 7.8e-16]}, "kT = 5 eV": {"value": 6.2e-15, "with_the_methods'_highest_and_lowest_ionisation_energies": [6e-15, 6.4e-15]}, "kT = 10 eV": {"value": 3.9e-14, "with_the_methods'_highest_and_lowest_ionisation_energies": [3.9e-14, 4e-14]}}, "on_G₀W₀'s_levels": {"G₀W₀_levels_[binding_eV,kinetic_eV,electrons,make-up]": [[11.2, 65.4, 2, "98% O 2p"], [12.0, 68.3, 2, "75% O 2p"], [12.4, 59.3, 2, "77% O 2p"], [12.9, 67.4, 2, "60% O 2p, 24% F 2p"], [13.5, 58.7, 2, "64% O 2p, 28% Nb 4d"], [13.8, 57.6, 2, "64% O 2p, 23% Nb 4d"], [15.3, 74.2, 4, "76% F 2p"], [15.9, 77.3, 2, "74% F 2p"], [27.5, 83.8, 4, "80% O 2s"], [35.7, 107.1, 2, "89% F 2s"], [44.0, 45.4, 6, "93% Nb 4p", "DFT's"], [68.8, 30.9, 2, "96% Nb 4s", "DFT's"], [523.1, 793.9, 4, "100% O 1s", "DFT's"], [673.3, 1012.9, 2, "100% F 1s", "DFT's"]], "BEB_cross_section_Å²": {"12 eV": 0.0517, "15 eV": 0.761, "20 eV": 2.56, "30 eV": 5.12, "50 eV": 7.6, "70 eV": 8.53, "100 eV": 8.81, "200 eV": 7.67, "500 eV": 4.86, "1000 eV": 3.04}, "its_peak": {"eV": 96, "Å²": 8.82}, "BEB_rate_coefficient_for_Maxwellian_electrons_m³_per_s": {"kT = 2 eV": 1e-16, "kT = 3 eV": 1.1e-15, "kT = 5 eV": 8.6e-15, "kT = 10 eV": 5.1e-14}, "agreement": "Its first level, at 11.17 eV, is within 1% of ωB97M-V's vertical ionisation energy. Its peak is 18% above that on Hartree–Fock's levels, and its rate at kT = 3 eV is 51% above theirs."}, "in_ωB97M-V": {"dipole_moment_D": 4.5, "mean_polarisability_Å³": 5.82}, "atoms_in_ωB97X-D3(BJ)_Å": "Nb 0.000 0.000 0.000; O -0.276 1.182 -1.192; O -1.052 0.307 1.302; F 1.827 -0.312 0.458", "notes_on_the_results": {"doubts": ["In the reference determinant of B2GP-PLYP-D3(BJ), NbO2F⁺ at the neutral's structure is a mixture of spins (⟨S²⟩ is 0.93, against 0.75 for a pure doublet), which makes B2GP-PLYP-D3(BJ) less sure."]}, "run_times": ["ωB97X-D3(BJ) relaxations of a neutral species, with its vibrations, and its single points in four functionals and with spin–orbit coupling, and its ions at that structure, its Hartree–Fock orbitals and its dipole in small fields, in PySCF (4 atoms): 523 s on 4 vCPUs (AMD EPYC).", "ωB97X-D3(BJ) single points of a neutral and its cation, with the neutral's Hartree–Fock orbitals and G0W0 levels, in PySCF (4 atoms): 18 s on 4 vCPUs (AMD EPYC)."]}